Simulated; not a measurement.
{"formula": "Ba3CaNb2O9", "space_group": "P-3m1", "property": "Seebeck coefficient against doping and temperature", "of": {"carriers": "electrons"}, "method": {"name": "Boltzmann equation at a constant relaxation time, on r²SCAN's bands with spin–orbit coupling", "program": "The DFT code and BoltzTraP2 26.3.1", "known_error": "In our only tests with gaps over 1 eV in r²SCAN, on three oxides and TiCoSb, whose gaps reach 2.2 eV, it fell short of all 14 measured coefficients, typically by a third."}, "notes": ["BoltzTraP2 interpolated the bands from 167 k-points that symmetry leaves distinct, and misses further points near the edges by about 1 meV.", "Each mass is that of one parabolic band with as many electrons and the same conductivity or Seebeck coefficient.", "The values without an axis are for grains of all orientations side by side.", "While one sign of carrier conducts, the coefficient depends on how the relaxation time changes with energy, and not on its length. The second set of values has scattering in proportion to the density of states, which in doped crystals missed measurements by more, nearly always falling short, and sometimes had the wrong sign.", "Doping only moves the Fermi level in the static crystal's bands, which is crude at 10²¹ per cm³. Phonon drag and polarons are left out, and whether the crystal can be so doped or so heated isn't calculated.", "The remaining notes are on the crystal's structure and ground state.", "In a wide-gap oxide of Ti, V, Nb, Ta, Mo or W, the gap in r²SCAN is typically 0 to 15% below the measured edge of absorption, by our tests."], "caution": "Some of these results are doubtful; see the notes after them.", "values": {"net_doping_per_cm3": [1e+18, 1e+19, 1e+20, 1e+21], "seebeck_coefficient_microvolt_per_K": {"300 K": [-558, -367, -219, -100], "600 K": [-720, -523, -331, -153], "900 K": [-772, -574, -376, -184]}, "seebeck_coefficient_with_scattering_by_density_of_states_microvolt_per_K": {"300 K": [-420, -228, -79, -68], "600 K": [-580, -384, -206, -107], "900 K": [-676, -479, -289, -140]}, "seebeck_coefficient_by_axis_microvolt_per_K": {"a": {"300 K": [-553, -362, -215, -101], "600 K": [-719, -522, -330, -155], "900 K": [-774, -576, -379, -188]}, "c": {"300 K": [-571, -381, -229, -100], "600 K": [-723, -525, -332, -149], "900 K": [-766, -568, -370, -174]}}, "conductivity_over_relaxation_time_1e18_per_ohm_m_s": {"300 K": [0.028, 0.28, 2.6, 27], "600 K": [0.026, 0.26, 2.6, 26], "900 K": [0.025, 0.25, 2.5, 24]}, "conductivity_over_relaxation_time_by_axis_1e18_per_ohm_m_s": {"a": {"300 K": [0.031, 0.3, 2.8, 28], "600 K": [0.028, 0.28, 2.8, 27], "900 K": [0.027, 0.27, 2.7, 26]}, "c": {"300 K": [0.023, 0.23, 2.3, 24], "600 K": [0.023, 0.23, 2.3, 23], "900 K": [0.022, 0.22, 2.2, 21]}}, "fermi_level_above_the_conduction_band_bottom_eV": {"300 K": [-0.08, -0.02, 0.05, 0.16], "600 K": [-0.26, -0.14, -0.02, 0.14], "900 K": [-0.46, -0.28, -0.1, 0.11]}, "conductivity_mass_in_electron_masses": {"300 K": [1.0, 1.0, 1.1, 1.1], "600 K": [1.1, 1.1, 1.1, 1.1], "900 K": [1.1, 1.1, 1.1, 1.2]}, "seebeck_mass_in_electron_masses": {"300 K": [1.6, 1.7, 2.4, 3.6], "600 K": [2.9, 2.9, 3.0, 3.2], "900 K": [2.9, 2.9, 2.9, 2.8]}, "highest_power_factor_over_relaxation_time_1e10_W_per_m_K2_s": {"300 K": 28, "600 K": 61, "900 K": 82}, "doping_at_that_power_factor_per_cm3": {"300 K": 8e+20, "600 K": 1e+21, "900 K": 1e+21}, "seebeck_coefficient_at_that_power_factor_microvolt_per_K": {"300 K": -114, "600 K": -156, "900 K": -184}, "gap_of_these_bands_eV": 3.31}, "structure": {"cell": {"a": 5.913, "c": 7.303}, "sites": [["Ba", "1a", 0, 0, 0], ["Ba", "2d", "1/3", "2/3", 0.3271], ["Ca", "1b", 0, 0, 0.5], ["Nb", "2d", "1/3", "2/3", 0.8295], ["O", "3e", 0.5, 0, 0], ["O", "6i", 0.177, 0.823, 0.6867]], "relaxed_in": "r²SCAN", "starting_structure": "a calculated one from the Materials Project"}, "ground_state": {"method": "r²SCAN", "program": "dft", "energy_above_hull_meV_per_atom": 0, "magnetic_order": "none"}, "notes_on_the_results": {"notes": ["The bands have a gap of 3.31 eV, against a gap of 3.32 eV without spin–orbit coupling.", "Within 0.3 eV of their bottom, the conduction bands have minima at Γ (one valley), at Γ (one valley, 0.11 eV higher) and at Γ (one valley, 0.16 eV higher).", "The highest power factor is sought among the dopings of 10¹⁷ to 10²¹ per cm³ that give the coefficient the carriers' own sign, and leave the Fermi level within 0.5 eV of the gap. At 900 K it is still rising at one of those limits."]}, "run_times": {"this_property": ["r²SCAN+SOC single point with band energies, 2 runs (15 atoms, 4×4×4 k-mesh): 14 s (bands at 31 k-points) and 46 s (bands at 176 k-points) on 16 vCPUs (AMD EPYC).", "BoltzTraP2, band interpolation and Boltzmann transport (15 atoms, 16 bands, 167 irreducible k-points): 6 s on 4 vCPUs (AMD EPYC).", "BoltzTraP2, band interpolation and search for valleys (15 atoms, 16 bands, 167 irreducible k-points): 2 s on 4 vCPUs (AMD EPYC).", "Together these used 17 vCPU-minutes."]}}